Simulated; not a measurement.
{"material": "amorphous As₂₄Se₆₈Te₈", "nominal_atomic_percent": {"As": 24.0, "Se": 68.0, "Te": 8.0}, "how_its_cells_were_made": "A learned potential (a NEP) cooled 6 melts of about 100 atoms (starting temperature 1200 K) at 0.7 K/ps, under 0.3 GPa, and another, PET-MAD, annealed them. VASP, in r²SCAN+rVV10 without spin, then relaxed each glass's atoms and volume at 0 K. The melts were cooled under a load, which was chosen to bring six trial glasses near their measured densities. So fast a quench leaves more disorder than a real glass has, and the composition may really crystallise or unmix.", "cells": 6, "density": {"method": "The volume that VASP's r²SCAN+rVV10 gave after the learned potential's quench.", "known_error": "It was about 4% under the measured density in 32 chalcogenide glasses and films.", "g_per_cm3": 4.49}, "thermal_conductivity": {"method": "Calculated by the harmonic theory of Allen and Feldman, in r²SCAN+rVV10 without spin, by our plane-wave PAW DFT code. That relaxed each cell's atoms again at its volume, to 0.003 eV/Å, and found its force constants by perturbation theory, at 300 eV and Γ. They were interpolated to 4×4×4 wavevectors, with the long-ranged forces of the Born charges. Those forces are left out in cells 3 and 4, where the filled and empty levels at that k-point, which may be a defect's, lie within 0.5 eV, and the levels there are smeared by 0.05 eV. A mode's diffusivity sums its couplings to the others by the heat flux, and we gave that sum's delta function a Gaussian's standard deviation of 0.34 to 0.35 meV, which is four spacings of the lower half of the modes. The modes have Bose–Einstein statistics, and the structure is frozen at every temperature. Anharmonicity, the long free paths of sound waves, any electrons' heat and a film's interfaces are left out.", "known_error": "It usually reads low, and it failed its check on changes. For about 35 chalcogenide glasses and films at room temperature, it gave a median of about 0.75 of the measured value, and 0.6 to 1.15 for eight in ten. Most bulk selenides read about 0.7, as did Ge₂Sb₂Te₅, the best-measured film, while one laboratory's films and two Te-rich glasses mostly read high. It followed the changes among bulk Ge–Ga–Se glasses, but among like tellurides it did worse than assuming none. Other temperatures are unchecked, and many such glasses soften or crystallise below 600 K.", "numerical_tests": "In tests on about ten chalcogenide cells, another k-point moved the value at 300 K by up to 4%, and the recommended 500 eV by about 1% at most. Leaving out the Born charges' forces lowered it by 2 to 6%. VASP's force constants, with our own sum, gave 7% more in one cell. Twice the atoms moved GeSe₂'s by −1 ± 3%.", "cautions": ["Some of these results are doubtful; see the notes after them."], "at_300_k_w_per_m_k": 0.145, "its_standard_error_over_the_cells": 0.004, "by_cell_at_300_k_w_per_m_k": {"1": 0.148, "2": 0.135, "3": 0.135, "4": 0.154, "5": 0.159, "6": 0.138}, "thermal_diffusivity_at_300_k_mm2_per_s": 0.111, "by_temperature_w_per_m_k": {"100 K": 0.132, "150 K": 0.139, "200 K": 0.142, "250 K": 0.144, "300 K": 0.145, "400 K": 0.146, "500 K": 0.146, "600 K": 0.146}, "notes_on_the_results": {"cautions": ["In cells 2, 3, 4 and 6, some interpolated modes away from Γ are imaginary, and are left out."]}}, "minimum_thermal_conductivity": {"method": "Cahill and Pohl's formula, for comparison, with the speeds of sound from Voigt's averages of VASP's r²SCAN+rVV10 elastic constants. For those a learned potential proposed how the ions follow a strain.", "known_error": "It reads high. For about 35 chalcogenides, the value at 300 K was a median 1.3 times the measured one, and 1.1 to 2.1 for eight in ten. Such cells' Young's moduli average about 14% under the measured ones, so the speeds are probably a little low.", "longitudinal_and_transverse_speeds_km_per_s": [2.12, 1.14], "at_300_k_w_per_m_k": 0.25, "at_high_temperature_w_per_m_k": 0.25}, "thermodynamics": {"method": "Our harmonic sums over the same r²SCAN+rVV10 modes of our DFT code, at constant volume.", "known_error": "They weren't checked against measurements. They leave out anharmonicity, expansion, the glass transition and the configurational entropy.", "heat_capacity_j_per_g_k": {"100 K": 0.221, "150 K": 0.259, "200 K": 0.276, "250 K": 0.286, "300 K": 0.291, "400 K": 0.297, "500 K": 0.299, "600 K": 0.301}, "vibrational_entropy_at_300_k_j_per_k_and_mole_of_atoms": 43.9, "zero_point_energy_mev_per_atom": 24.4}, "vibrations": {"method": "Our sums over the same harmonic r²SCAN+rVV10 modes and Allen–Feldman diffusivities of our DFT code, with the cells pooled. A participation ratio is 1 where all atoms share a mode's energy equally.", "known_error": "They weren't checked against measurements. In four cells of various glasses, VASP's wavenumbers agreed within about 5 cm⁻¹ (root mean square). So small a cell describes the lowest band poorly, and overstates a localised mode's participation ratio.", "columns": ["per cent of the modes", "their mean diffusivity in mm²/s", "per cent of the conductivity at 300 K", "their mean participation ratio at Γ", "per cent of the infrared intensity at Γ, by the Born charges of cells 1, 2, 5 and 6"], "by_wavenumber_per_cm": {"0 to 20": [3.6, 0.403, 13.7, 0.42, 0.3], "20 to 40": [10.7, 0.256, 25.8, 0.49, 1.5], "40 to 60": [11.8, 0.188, 20.9, 0.47, 3.0], "60 to 80": [11.6, 0.14, 15.2, 0.45, 4.5], "80 to 100": [10.1, 0.102, 9.6, 0.39, 4.5], "100 to 120": [8.5, 0.07, 5.5, 0.33, 4.2], "120 to 140": [5.5, 0.036, 1.8, 0.21, 4.2], "140 to 160": [1.8, 0.009, 0.2, 0.07, 3.6], "160 to 180": [1.4, 0.014, 0.2, 0.05, 7.4], "180 to 200": [2.9, 0.022, 0.6, 0.08, 10.8], "200 to 220": [7.0, 0.031, 1.9, 0.16, 24.2], "220 to 240": [8.5, 0.028, 2.1, 0.19, 15.2], "240 to 260": [8.2, 0.022, 1.5, 0.17, 8.6], "260 to 280": [7.6, 0.018, 1.1, 0.13, 7.6], "280 to 300": [0.6, 0.007, 0.0, 0.06, 0.4]}}, "dielectric_response": {"method": "Perturbation theory in r²SCAN+rVV10 by our DFT code, on one shifted k-point, with the ions' part from the harmonic modes at Γ. One soft mode can dominate that part in a cell, so these are medians over cells 1, 2, 5 and 6.", "known_error": "These weren't checked against measurements, and defect levels in a quenched cell's gap can inflate them. In 99 chalcogenide cells the electronic constant was a median 6% above that of a method in VASP, and the static one 9%. In cells 5 and 6, the program warned that the k-points may be too few for this response.", "electronic_dielectric_constant": 8.93, "static_dielectric_constant": 14.4, "mean_born_charges_e": {"As": 1.79, "Se": -0.77, "Te": 1.0}}, "run_times": ["r²SCAN+rVV10 relaxation, perturbation theory with a field and Allen–Feldman sums in our DFT code, 4 runs (100 atoms): 1,128 to 1,300 s each on 16 vCPUs (AMD EPYC).", "r²SCAN+rVV10 relaxation, perturbation theory and Allen–Feldman sums in our DFT code, 2 runs (100 atoms): 1,221 to 1,290 s each on 16 vCPUs (AMD EPYC)."]}